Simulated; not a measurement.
{"formula": "Cs3K2NpF9", "space_group": "P-3m1", "property": "orbital make-up of the electronic states", "method": {"name": "r²SCAN+U (U = 1 eV on Np), with Löwdin's projections of the states", "program": "dft", "known_error": "We haven't tested it with a U on an f shell, and without a U another choice of orbitals often changes a share by 10 to 60% of itself, and typically moves a centre by 0.1 eV, or by 0.3 for an early metal's d and 0.7 for a metal's p."}, "notes": ["The DFT code projects the states on free atoms' orbitals, made orthogonal by Löwdin's method, and our own script averages over energy, so counts and shares are approximate.", "A shell's centre is the mean energy of the middle 80% of its filled states, over all its element's atoms, and its marks are the means around their 10% and 90% points. Its count includes its share of the bonds, so a formally empty shell has one too.", "What a shell has below the lowest energy that is counted, as in the 2s bands of N, O and F, is left out, so its count can be short.", "Energies are from the valence-band top, and states are counted down to −12 eV, or −17 for Cs 5p and K 3p. A shell may have gaps between its marks, so its centre is a mean and needn't be a level. Weight in a distant band can pull a mark far out, and the centre too.", "The U lowers the filled states of the shell that it acts on and raises the empty ones, so these figures depend on its size.", "In reality the 5f states of Np are much changed by spin–orbit coupling and by correlation, which are left out, so their figures are only a rough guide.", "The shares of the highest filled and the lowest empty state are means over any states that are degenerate with them. Those within 0.3 eV can differ, since a flatter band nearby can outweigh that state.", "The rest of the states lies in shells that aren't named, such as most elements' outer s, or in no orbital, as between the atoms. Most metals' empty p shells aren't projected on, so their neighbours' counts and shares take in part of that weight.", "The empty d shell of Cs isn't projected on, so the other atoms' shares take in part of that weight.", "The d shell of Np is wide enough to take in part of the neighbours' states, so its weight in the filled states can be too high.", "These states are calculated without spin–orbit coupling, which would split Cs 5p.", "The remaining notes are on the crystal's structure and ground state.", "The ground state's moments on neptunium are the spins alone, without the orbital moments that spin–orbit coupling brings. The real moments on neptunium, and their order, may be quite different, or they may vanish.", "With spin–orbit coupling a gap in r²SCAN+U is usually too narrow, so it needn't be nearer the real one than the gap without.", "r²SCAN+U can choose the wrong magnetic order, or give one to a crystal that really has none."], "caution": "The crystal's structure or ground state is in some doubt; see the notes after the results.", "structure": {"cell": {"a": 6.808, "c": 8.616}, "sites": [["Cs", "1a", 0, 0, 0], ["Cs", "2d", "1/3", "2/3", 0.2434], ["K", "2d", "1/3", "2/3", 0.8172], ["Np", "1b", 0, 0, 0.5], ["F", "3e", 0.5, 0, 0], ["F", "6i", 0.1471, 0.8529, 0.6509]], "relaxed_in": "r²SCAN+U (U = 1 eV on Np)", "starting_structure": "a calculated one from the Alexandria database"}, "values": {"filled_shells": {"Cs 5p": {"electrons_per_atom": 5.9, "centre_eV": -6.49, "lower_mark_eV": -6.8, "upper_mark_eV": -6.1}, "K 3p": {"electrons_per_atom": 6.0, "centre_eV": -10.61, "lower_mark_eV": -10.7, "upper_mark_eV": -10.5}, "Np 6d": {"electrons_per_atom": 1.2, "centre_eV": -4.32, "lower_mark_eV": -5.3, "upper_mark_eV": -4.1}, "Np 5f": {"electrons_per_atom": 3.7, "centre_eV": -0.81, "lower_mark_eV": -3.7, "upper_mark_eV": 0.0}, "F 2p": {"electrons_per_atom": 5.6, "centre_eV": -2.76, "lower_mark_eV": -4.4, "upper_mark_eV": -0.9}}, "shares_within_0.3_eV_of_the_valence_band_top_percent": {"Np 5f": 88, "F 2p": 12, "the rest": 1}, "shares_within_0.3_eV_of_the_conduction_band_bottom_percent": {"Np 5f": 93, "F 2p": 6, "the rest": 1}, "shares_of_the_highest_filled_state_percent": {"Np 5f": 87, "F 2p": 12, "the rest": 1}, "shares_of_the_lowest_empty_state_percent": {"Np 5f": 99, "F 2p": 1}, "other_spins_edge_below_the_valence_band_top_eV": 0.82, "other_spins_edge_above_the_conduction_band_bottom_eV": 0.24, "top_and_bottom_have_opposite_spins": false}, "ground_state": {"method": "r²SCAN+U", "program": "dft", "energy_above_hull_meV_per_atom": 35, "magnetic_order": "ferromagnetic", "kind_of_order_is_decided_in_this_method": false}, "notes_on_the_results": {"notes": ["The highest energy at which Cs 5p holds most of the states is −6.19 eV, and the next band begins 1.45 eV above that. The highest energy at which K 3p holds most of the states is −10.49 eV, and the next band begins 3.60 eV above that.", "The remaining notes are on the crystal's structure and ground state.", "The magnetic order is undecided, since the lowest states are too close to rank with confidence.", "The electrons with a U may settle in several states, and this is the lowest that a search found in this cell."]}, "run_times": {"this_property": ["r²SCAN+U single point with density of states (15 atoms, 75 k-points, 700-point k-mesh for the density of states, spin-polarised): 56 s on 16 vCPUs (Intel Xeon)."]}}